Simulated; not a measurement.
{"formula": "Pd2Ag4Au3", "space_group": "C2/m", "property": "Bader charges", "method": {"name": "r²SCAN, with Bader's analysis of the density", "program": "our DFT code", "known_error": "In our tests on over 100 crystals, our DFT code's and VASP's mean charges of an element differed by 0.01 e in the median, and by about 0.3 e at most, in perchlorates, where our DFT code's match a calculation with all the electrons."}, "notes": ["A Bader charge is not an oxidation state: in a salt it's usually smaller, and in an alloy it also counts how the atoms share the space.", "Our own script averages the atoms' charges, and gives any maximum of the density on a bond between two like atoms of a non-metal or metalloid to those atoms.", "Electrons between the atoms, as in an electride, count as an atom's unless the density has a maximum there.", "The values leave out spin–orbit coupling."], "structure": {"cell": {"a": 12.274, "b": 4.11, "c": 6.324, "beta": 109.03}, "sites": [["Pd", "4i", 0.3329, 0, 0.0002], ["Ag", "4i", 0.2226, 0, 0.3294], ["Ag", "4i", 0.4449, 0, 0.6692], ["Au", "2a", 0, 0, 0], ["Au", "4i", 0.1135, 0, 0.672]], "relaxed_in": "r²SCAN", "starting_structure": "a calculated one from the Alexandria database"}, "values": {"mean_charges_e": {"Pd": -0.05, "Ag": 0.19, "Au": -0.22}, "mean_basin_volumes_Å3": {"Pd": 16.1, "Ag": 15.7, "Au": 18.6}}, "ground_state": {"method": "r²SCAN", "program": "our DFT code", "energy_above_hull_meV_per_atom": 4, "magnetic_order": "none"}, "run_times": {"this_property": ["Our DFT code, r²SCAN single point with Bader charges (9 atoms, 640 k-points): 14 s on 16 vCPUs (AMD EPYC)."]}}